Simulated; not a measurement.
{"formula": "CaMg2Bi2", "space_group": "P-3m1", "property": "point defect", "of": {"defect": "interstitial Mg"}, "method": {"name": "HSE06 supercell at one k-point, with the atoms held where r²SCAN+rVV10 left them after a search in PBEsol, and corrected for its size", "program": "VASP 6.6.1, with our DFT code for the band gap and the permittivities, and pydefect 0.10.1 for the correction", "known_error": "This sort of defect wasn't checked systematically, but donors' levels deeper than 0.1 eV were 0.3 eV from measured ones on average, and anion vacancies' 0.5 eV."}, "notes": ["Charges from +2 to 0 were calculated, in a supercell of 50 atoms whose images lie 11.2 Å apart. There, at one mean-value k-point, away from Γ, VASP relaxed six defect structures with PBEsol, and then, with r²SCAN+rVV10, the best at each charge that the defect held. A relaxation stops, often at its first step in the second functional, once it is predicted to gain under 4 meV more in the first or 8 meV in the second, and that gain is counted. One that runs out of steps may have up to 50 meV left. The size correction (after Kumagai and Oba) uses a static permittivity of 16.1 to 18.0 by axis.", "Only its likeliest places were calculated, so a lower one may have been missed. Only the nearest neighbours are listed, so longer bonds may be left out.", "The remaining notes are on the crystal's structure and ground state.", "The ground state's two gaps alone don't show whether spin–orbit coupling has inverted the bands.", "Without spin–orbit coupling, the gap in r²SCAN+rVV10 of a compound of Pb, Bi or Po can be far wider than the real one, as it is in PbTe and Bi₂Te₃.", "With spin–orbit coupling a gap in r²SCAN+rVV10 is usually too narrow, unless the bands are inverted, so it needn't be nearer the real one than the gap without."], "caution": "Some of these results are doubtful; see the notes after them.", "structure": {"cell": {"a": 4.735, "c": 7.652}, "sites": [["Ca", "1a", 0, 0, 0], ["Mg", "2d", "1/3", "2/3", 0.3715], ["Bi", "2d", "1/3", "2/3", 0.7591]], "relaxed_in": "r²SCAN+rVV10", "starting_structure": "a measured one from the Crystallography Open Database"}, "values": {"host_band_gap_eV": 1.12, "stable_charges": [2, 1, 0], "further_charges_may_be_stable": true, "transition_levels": [{"charges": "+2/+1", "above_valence_band_eV": null, "below_conduction_band_eV": null}, {"charges": "+1/0", "above_valence_band_eV": null, "below_conduction_band_eV": null}]}, "ground_state": {"method": "r²SCAN+rVV10", "program": "our DFT code", "energy_above_hull_meV_per_atom": 0, "magnetic_order": "none"}, "notes_on_the_results": {"notes": ["VASP then ran HSE06 on three of the defect's structures and on the perfect cell, with the atoms held. Those are the states that were stable in r²SCAN or might become so, and the hybrid hasn't tested any other charge. The valence-band top is the perfect cell's highest level, moved by r²SCAN's step from its k-point to the true top, and the gap of 1.1 eV is HSE06's by our DFT code. These values leave out spin–orbit coupling, which narrows the ground state's gap by 0.58 eV.", "A carrier is widely spread in the hybrid. In so small a cell its exchange with itself and the size correction then make its level too deep, so that isn't settled.", "As the Fermi level rises through the gap, the defect's charge goes from +2 to +1, then 0. (+2/+1) isn't settled, and came out 0.45 eV above the valence-band top and 0.67 eV below the conduction-band bottom. (+1/0) isn't settled, and came out 0.69 eV above the valence-band top and 0.42 eV below the conduction-band bottom. No negative state was found to be stable in the gap.", "Counting from the valence-band top, the study from r²SCAN+rVV10's energies, in the same gap, has (+2/+1) at 0.45 eV; (+1/0) at 0.72 eV.", "At a charge of +2, it has 6 Mg at 3.10 Å, 6 Bi at 3.25 to 3.34 Å and 2 Ca at 3.85 to 3.89 Å. At a charge of +1, with one unpaired electron and 33% of the atoms' spin on one Mg, it has 6 Mg at 3.08 Å, 6 Bi at 3.30 to 3.36 Å and 2 Ca at 3.83 Å. At a charge of 0, it has 6 Mg at 3.03 to 3.07 Å, 6 Bi at 3.35 to 3.38 Å and 2 Ca at 3.77 Å.", "At a charge of +1 and 0 a carrier has a wide orbital, which in so small a cell gains up to 0.09 eV too much by exchange with itself, so it may be bound that much less.", "No run was made at a negative charge, since the search stops where PBEsol shows no level of the defect's own for more electrons, so such a state isn't ruled out."]}, "run_times": {"this_property": ["Our DFT code, r²SCAN single point, 2 runs (5 atoms): 6 s (75 k-points) and 9 s (288 k-points) on 4 vCPUs (Intel Xeon).", "Our DFT code, r²SCAN single point with band energies, 3 runs (5 atoms): from 6 s (75 k-points, bands at 25 k-points) to 10 s (75 k-points, bands at 68 k-points) on 4 vCPUs, summing to 22 s.", "Our DFT code, HSE06 single point (5 atoms, 144 k-points): 21 s on 16 vCPUs (AMD EPYC).", "Our DFT code, r²SCAN DFPT Γ-point phonons, permittivity and Born charges with their ground state (5 atoms, 196 k-points, further k-points of its own for the field's response): 39 s on 16 vCPUs (AMD EPYC).", "pydefect, finite-size charge corrections, 8 runs: 2 to 4 s each on 4 vCPUs, summing to 25 s.", "Its runs, timed or not, include those on the perfect crystal, and the semilocal search for the defect's structures."]}}